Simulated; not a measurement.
{"formula": "LaGaO3", "space_group": "Pnma", "property": "barrier to an ion's migration", "of": {"ion": "La", "charge": 3, "mechanism": "vacancy", "path": "the easiest that leads in all three directions"}, "method": {"name": "r²SCAN in a supercell, on paths from nudged elastic bands in the learned potential PET-MAD", "program": "The DFT code, with UPET 0.3.1 and ASE 3.30 for the paths", "known_error": ""}, "notes": ["The barrier is the least energy, above the lowest form of one isolated vacancy, at which the hops that were found join into one network in three directions. The energy to make the vacancy, its binding to other defects, and zero-point motion are left out.", "The supercell has 80 atoms and repeats every 11.0 Å, with the crystal's lattice held. The vacancy is made by removing La³⁺, against a uniform background charge, so no polaron goes with it. A real vacancy may take a lower charge than that.", "The potential's own figures and the size corrections come from structures that the learned potential PET-MAD relaxed and DFT didn't. The potential was trained on r²SCAN, and has no notion of charge.", "Each energy has its own size correction, for the strain between the defect and its periodic copies, which the potential finds in a cell of 320 atoms. By a sum over point charges, the charge's interaction with its copies makes the barrier too high by about 1.9 eV divided by the static permittivity, which wasn't calculated.", "The search follows a limited number of forms and hops, and can miss a lower path.", "Fixed settings of the search for hops, unless a run says otherwise: BFGS relaxes the defect's forms to 0.015 eV/Å or for 150 steps, whichever comes first. Each hop is first relaxed halfway along, in up to 5 of the roomiest ways past the atoms in between. Only hops that may bear on a barrier, and a few more, get a band, by one of those ways. Another way gets one only if its middle lies below that band's top, so a lower way can be missed. A band starts with 5 to 9 images between its ends, and has springs of 1 eV/Å² and the improved tangent. FIRE moves it to 0.3 eV/Å or for 25 steps, and then, with its top image climbing and looser limits for the others, to 0.04 eV/Å or for 80 steps. A band that passes a resting place is split there. A top image that hasn't settled is then moved on its own, by BFGS. A hop is given up if its ends relax to other places, if over 0.12 eV/Å is left on its top image, or if an atom jumps over 2.2 Å between images. In a larger cell BFGS relaxes each form and saddle to 0.01 eV/Å or for 110 steps, with a saddle kept from moving along its unstable mode, or along its band if none is found. It counts as lost there if its fastest atom's distance to one of its 4 nearest neighbours changes by over 0.3 Å. Any band still running 120 minutes into the search is stopped, and so is any relaxation at 180 minutes.", "Fixed settings of the denser bands in PET-MAD: up to 12 hops that still have no saddle, and may decide the easiest path or the barrier that was asked for, get such bands from two starts, and keep the lower. Those have 7 to 35 images between their ends, whatever number the run has set, and springs of 5 eV/Å². FIRE moves them whole for up to 250 steps, and only then do their top images climb, by BFGS. They are given up 220 minutes into the search, and in this potential the search's other two limits on time are 180 minutes longer than usual.", "Fixed settings of DFT's correction of a hop: it takes up to 10 quasi-Newton steps, which start from the potential's force constants and move no atom over 0.2 Å. They end once the next is predicted to change the energy by under 0.02 eV, or 0.06 after the last that is allowed, and that change is added. A saddle whose first forces reach 0.15 eV/Å (rms) is also tested by a step off it, if any step is left.", "The remaining notes are on the crystal's structure and ground state.", "The gap in r²SCAN is typically 20 to 30% too narrow, by our tests."], "caution": "Some of these results are doubtful; see the notes after them.", "structure": {"cell": {"a": 5.501, "b": 7.782, "c": 5.523}, "sites": [["La", "4c", 0.0203, 0.25, 0.4947], ["Ga", "4a", 0, 0, 0], ["O", "4c", -0.0086, 0.25, 0.9307], ["O", "8d", 0.2262, 0.5371, 0.7267]], "relaxed_in": "r²SCAN", "starting_structure": "a measured one from the Crystallography Open Database"}, "values": {"barrier_in_all_three_directions_eV": 3.83, "hops_calculated_in_DFT": [{"between": "two La sites", "length_Å": 3.9, "saddle_above_the_lowest_form_eV": 3.52}, {"between": "two La sites", "length_Å": 3.94, "direction": "along ⟨101⟩", "saddle_above_the_lowest_form_eV": 3.83}, {"between": "two La sites", "length_Å": 3.86, "direction": "along ⟨101⟩", "saddle_above_the_lowest_form_eV": 3.89}], "neighbours_of_the_moving_ion": {"at_the_limiting_saddle": "4 O at 2.20 to 2.30 Å and 4 Ga at 2.96 Å", "nearest_other_atom_there": "O at 3.10 Å", "nearest_O_there_had_they_not_moved": "1.68 to 2.24 Å", "nearest_O_when_it_is_on_its_lattice_site": "8 at 2.41 to 2.81 Å"}, "size_correction_in_the_barrier_eV": -0.11, "by_the_learned_potential_alone": {"barrier_in_all_three_directions_eV": 3.71, "energies_along_the_limiting_hop_without_size_correction_eV": [0.01, 0.32, 0.93, 1.86, 3.13, 3.83, 2.37, 0.56, 0.0], "limiting_hop_bows_by_Å": 0.2}}, "ground_state": {"method": "r²SCAN", "program": "dft", "energy_above_hull_meV_per_atom": 0, "magnetic_order": "none"}, "notes_on_the_results": {"notes": ["On the potential's vacancy and saddle, r²SCAN found forces of 0.10 eV/Å (rms). Relaxing them in r²SCAN moved atoms by up to 0.06 Å. That took 1 step for the vacancy and 1 step for the saddle.", "The easiest path, which crosses the crystal along b, takes 3.52 eV, by a calculation that rests partly on structures which only the potential relaxed.", "The potential's own barrier is rough, as any over 3 eV is, since a potential learns few cells that are so squeezed.", "In the supercell the potential has 3.61 eV for the saddle that limits its own easiest path, and on the same structures, with no atom moved, a second potential, PET-OMat, has 3.47 eV."]}, "run_times": {"this_property": ["The learned potential PET-MAD, relaxations and nudged elastic bands for a vacancy's hops, then single points of the smaller cell in PET-OMat (79 atoms, at least 3 paths, minima and saddles relaxed again with 319 atoms): 6.2 min on 16 vCPUs (AMD EPYC).", "The learned potential PET-MAD, finite-difference Hessian to precondition DFT's steps, 4 runs (79 atoms): 67 s to 1.7 min each on 4 vCPUs, summing to 5.4 min.", "r²SCAN single point, 7 runs (79 atoms, 1 k-point, charged cell): 19 to 27 s each on 4 vCPUs (AMD EPYC), summing to 2.6 min.", "r²SCAN single point (79 atoms, 1 k-point, charged cell): 22 s on 4 vCPUs (AMD EPYC).", "Together these used 2.2 vCPU-hours."]}}